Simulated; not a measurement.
{"material": "Fm-3m SrF₂(111) on P6₃/mmc Ru(0001)", "what": "A dielectric film's permittivity, and the inverse capacitance of its ideal interface, calculated in r²SCAN+rVV10", "check_against_measurements": "The interface capacitance from this method failed its check against measurements, so it is only an ideal, abrupt interface's and shouldn't be taken for a real device's. On six measured capacitors it did worse than guessing, being about 60 m²/F too low for two of amorphous Al₂O₃, for which sapphire stood in, and from 7 too low to 9 too high for the others. The permittivities were far better than guessing, but also missed the bars that were set beforehand: the static one through a few crystals with soft modes, and the electronic one narrowly.", "cell": {"method": "Both lattices are from r²SCAN+rVV10 in VASP, and the electrode is strained to fit the film. This is the pair's smallest fit, whose faces needn't be those that would grow. The learned potential PET-MAD, with D3's dispersion, relaxed 32 placings and chose the endings and how the two lie. r²SCAN+rVV10 in our DFT code then relaxed the stack to 0.01 eV/Å, within any symmetry that it nearly had, and with the electrode's last 3 Å held where that potential left it. The DFT runs have no spin. It wasn't searched for unstable modes, and nothing tests whether the two would react.", "film": {"bulk_lattice_lengths_A": [5.774, 5.774, 5.774], "atoms": 63, "thickness_between_outer_atoms_A": 21.6, "plane_at_the_interface_before_relaxing": "3 F"}, "electrode": {"bulk_lattice_lengths_A": [2.699, 2.699, 4.267], "atoms": 42, "thickness_between_outer_atoms_A": 10.6, "plane_at_the_interface_before_relaxing": "7 Ru", "strain_in_the_plane": "−1.0% and −1.0%"}, "shortest_distance_across": "2.40 Å, from the electrode's Ru to the film's F"}, "definitions": "The permittivity is along the film's normal. For a film of thickness t, 1/C per area is t/(ε ε₀) plus this one interface's inverse capacitance, and a capacitor's other interface adds its own. t counts from where the film would begin if all its atoms had the density of its middle, and each Å by which that plane is moved into the film adds 11.29/ε m²/F. A negative value only means that the film acts thinner than t. The added oxide thickness is the same quantity in Å of SiO₂. The electrode's imperfect screening is included. A small part of that, the Fermi level's rise within its bands, was worked out from its levels outside the program. Here t counts from 1.58 Å above the electrode's highest atom. Our DFT code's own output counts t from the input's dielectric_boundary, midway between the two sides, and lacks that small part, so it prints another value.", "with_relaxed_ions": {"method": "r²SCAN+rVV10, on 4×4 k-points with 0.15 eV of Gaussian smearing. A charged sheet over the film draws in 3×10¹² electrons per cm², and the values come from a straight line through the potential's change in the film. The ions relax in its field, at 0 K, with the film free along its normal and in shear but clamped in its plane. In it, freeing the ions lowered the inverse capacitance by over 2 m²/F, which is our sign to check it. Only the small part from the Fermi level's rise is taken from that run. For these values the stack was run again, after a tighter relaxation. That moved atoms up to 0.07 Å from the structure below, and for these values t counts from 1.58 Å above the highest atom under the film.", "program": "Our DFT code (PAW, with plane waves that fade out by 627 eV)", "known_error": "Untested on this build. The inverse capacitance failed its check. It can also be sensitive to how tightly a stack was relaxed.", "errors_from_the_lines_bend_and_any_leak_alone": {"permittivity": 0.006, "inverse_capacitance_m2_per_F": 0.02}, "static_permittivity": 6.41, "inverse_interface_capacitance_m2_per_F": -2.6, "added_oxide_thickness_A": -0.9}, "with_frozen_ions": {"method": "r²SCAN+rVV10, on 4×4 k-points with 0.15 eV of Gaussian smearing. A charged sheet over the film draws in 3×10¹² electrons per cm², and the values come from a straight line through the potential's change in the film. The ions are frozen.", "program": "Our DFT code (PAW, 500 eV)", "known_error": "The permittivity was 5% too high on average, against 36 measured crystals. This inverse capacitance wasn't compared with measurements. A k-mesh twice as fine moved it by up to 0.3 m²/F on ten electrodes. VASP repeated it within 0.5 on five of the six stacks that had a value in both codes.", "errors_from_the_lines_bend_and_any_leak_alone": {"permittivity": 0.0005, "inverse_capacitance_m2_per_F": 0.02}, "electronic_permittivity": 2.18, "inverse_interface_capacitance_m2_per_F": -0.1, "added_oxide_thickness_A": 0.0}, "bulk_crystal": {"method": "The dielectric response of the film's bulk crystal in r²SCAN+rVV10, along the film's normal, at 0 K and in a fixed cell", "program": "our DFT code", "known_error": "Against measurements, the electronic value was 5% too high on average (41 crystals). The static one was a median of 5% off (43), but up to 60% too high where a mode is soft, and over three times too high in rutile.", "pressure_at_this_lattice_GPa": -0.4, "static_permittivity": 6.49, "electronic_permittivity": 2.18}, "structure": {"about": "As relaxed above. The first 63 atoms are the film's.", "cell_in_the_plane_A": [[0.0, 7.072], [-6.124, -3.536]], "symbols": "F Sr F F Sr F F Sr F F Sr F F Sr F F Sr F F Sr F F Sr F F Sr F F Sr F F Sr F F Sr F F Sr F F Sr F F Sr F F Sr F F Sr F F Sr F F Sr F F Sr F F Sr F Ru Ru Ru Ru Ru Ru Ru Ru Ru Ru Ru Ru Ru Ru Ru Ru Ru Ru Ru Ru Ru Ru Ru Ru Ru Ru Ru Ru Ru Ru Ru Ru Ru Ru Ru Ru Ru Ru Ru Ru Ru Ru", "positions_A": "-3.99 2.04 40.61; -3.99 -0.32 39.81; -1.95 0.86 38.97; -3.99 -0.32 37.34; -1.95 0.86 36.50; -3.99 2.04 35.67; -1.95 0.86 34.00; -3.99 2.04 33.17; -3.99 -0.31 32.34; -3.99 2.04 30.68; -3.99 -0.31 29.85; -1.95 0.87 29.02; -3.99 -0.31 27.36; -1.95 0.87 26.53; -3.99 2.05 25.70; -1.95 0.87 24.03; -3.98 2.05 23.20; -3.99 -0.30 22.37; -3.94 2.06 20.71; -3.99 -0.30 19.88; -1.86 0.92 19.01; -6.04 -1.49 40.61; -6.04 3.22 39.81; -3.99 4.40 38.97; -6.03 -3.85 37.34; -3.99 -2.67 36.50; 0.09 2.04 35.67; -3.99 4.40 34.00; -6.03 -1.49 33.17; 0.09 -0.31 32.34; -6.03 -1.49 30.68; 0.09 -0.31 29.85; -3.99 4.40 29.02; 0.09 -0.31 27.36; -3.99 4.40 26.53; -6.03 -1.49 25.70; -3.99 4.40 24.03; 0.09 2.05 23.20; 0.09 6.75 22.37; -6.02 -1.51 20.74; 0.09 6.75 19.90; -4.10 4.38 18.97; -1.95 5.58 40.61; -1.95 3.22 39.81; -6.04 0.86 38.97; -1.95 3.22 37.34; 0.09 4.40 36.50; -1.95 -1.49 35.67; 0.09 4.40 34.00; -1.95 5.58 33.17; -1.95 3.22 32.34; -1.95 5.58 30.68; -1.95 3.22 29.85; 0.09 4.40 29.02; -1.95 3.22 27.36; -6.03 0.87 26.53; -1.95 5.58 25.70; -6.03 0.87 24.03; -1.95 -1.49 23.20; -1.94 3.23 22.36; -2.00 -1.48 20.71; -1.93 3.24 19.87; 0.11 4.40 19.25; -3.21 4.75 6.00; -4.67 4.24 8.06; -3.21 4.75 10.20; -4.67 4.25 12.37; -3.21 4.75 14.49; -4.63 4.24 16.63; -4.96 2.73 6.00; -0.29 5.76 8.06; -4.96 2.73 10.20; -0.29 5.76 12.36; -4.96 2.73 14.51; -0.31 5.74 16.54; -2.33 2.22 6.00; -3.79 1.72 8.06; -2.33 2.22 10.20; -3.79 1.72 12.36; -2.33 2.22 14.49; -3.80 1.71 16.54; -0.58 4.24 6.00; -2.04 3.74 8.06; -0.58 4.24 10.20; -2.04 3.74 12.36; -0.58 4.24 14.48; -2.03 3.75 16.51; -4.08 0.20 6.00; -5.54 -0.30 8.06; -4.08 0.20 10.20; -5.54 -0.31 12.36; -4.08 0.20 14.48; -5.54 -0.28 16.56; -1.46 -0.30 6.00; -2.92 -0.81 8.06; -1.46 -0.30 10.20; -2.91 -0.81 12.36; -1.45 -0.30 14.50; -2.90 -0.82 16.53; -5.83 -1.82 6.00; -1.17 1.21 8.06; -5.83 -1.82 10.20; -1.16 1.21 12.37; -5.84 -1.82 14.56; -1.20 1.22 16.62"}, "run_times": ["structure search with the learned potential PET-MAD and D3 (105 atoms): 89 s on 16 vCPUs (AMD EPYC).", "r²SCAN+rVV10 relaxation of the stack in our DFT code (105 atoms): 857 s on 16 vCPUs (AMD EPYC).", "r²SCAN+rVV10 gating of the stack with frozen ions in our DFT code (105 atoms): 636 s on 16 vCPUs (AMD EPYC).", "r²SCAN+rVV10 gating of the stack with relaxed ions in our DFT code (105 atoms): 2,072 s on 32 vCPUs (AMD EPYC).", "r²SCAN+rVV10 dielectric response of the bulk crystal in our DFT code (3 atoms): 11 s on 16 vCPUs (AMD EPYC).", "r²SCAN+rVV10 gating of the stack with relaxed ions in our DFT code (105 atoms): 3,060 s on 60 vCPUs (Intel Xeon)."]}